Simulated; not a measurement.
{"defect": "As in place of Ga (an antisite)", "place": "1.1 Å into the GaAs from interface 2, the lower (110) face of GaAs under HfO₂", "stack": "HfO₂ on GaAs(110)", "series": ["As on the Ga site of GaAs in a stack of HfO₂ on GaAs(110), by its depth at interface 2, the lower (110) face of GaAs under HfO₂"], "model": "The clean cell has 217 atoms and is 11.3 × 12.0 Å in the plane. It repeats 16 Å of GaAs and 11 Å of amorphous HfO₂, with no vacuum. The cell is a periodic stack of 16 Å of GaAs(110), at its own r²SCAN lattice in the plane, and 11 Å of amorphous HfO₂, of about 9.7 g/cm³. The channel's two faces have 10 As–Hf, 10 Ga–O, 2 Ga–H and 2 As–H bonds. The film has just enough oxygen to close every shell. The learned potentials NEP89 and PET-MAD melted the film and cooled it over about 160 ps, with restraints that kept the faces' chosen bonds, the layers and a small dipole, and kept it from crystallising. It was chosen from several such quenches for a clean gap and a weak field in the channel, in r²SCAN. r²SCAN made and undid 12 defects in it, to let it settle, and relaxed its atoms and its period. A real interface has many local structures, and this is only one model. Its faces' As was allowed to bond to the film's metal but not to O, which sets a large dipole. One As atom there is threefold. In HSE06 the film's bands, and probably its defects' levels with them, lie 1.1 eV lower against the channel than on a cation-terminated (001) face, and the barrier for electrons is 1.0 eV in place of 2.1.", "method": "Plane-wave PAW DFT in our DFT code, with waves that fade out about a cutoff of 510 eV and end at 561, the one k-point (¼, ¼, ¼) and 0.01 eV of Gaussian smearing. The meta-GGA r²SCAN and the screened hybrid HSE06 each relaxed all the atoms, at a fixed lattice. The learned potential PET-MAD, which knows no charge, relaxed 48 starts near this site and proposed 18 forms. Rough neutral single points, and then the relaxed states' orbitals, suggested which charges could be stable with the Fermi level between about -1.6 and 2.4 eV on HSE06's scale below. No charge past ±4 was tried, nor past ±2 in a cell that differs from the clean one only by an O atom or an added H. r²SCAN relaxed the likeliest forms, and some that were built by rule, with the charge +2, +1, 0, −1, −2, −3 or −4. In each charge that it held, it also relaxed any new form among the lowest two that another learned potential found from those forms and 32 or more distortions. That search had two rounds, whose starts and forms are counted together, repeats included. The second had more and other distortions, and handed up to twice as many forms to r²SCAN. In the end each charge's Gaussian was moved across the layers from the defect's centre, by its fitted dipole over that charge and by 4 Å at most. The dipole was fitted again there, and that correction is the one used unless it gave a lower energy. The forms were then ranked again. HSE06 relaxed the lowest of them and further starts, with the charge +2, +1, 0, −1, −2, −3 or −4. Each charge's lowest state was then solved again, in every functional, with a free spin and a search for lower electronic states. A charge counts only if it stays at the defect. Its periodic images are removed by this study's own solution of Komsa and Pasquarello's model, with a Gaussian charge and a fitted dipole between layers of calculated permittivity, lined up at the far atoms. As a check, HSE06 relaxed each state again in a cell of twice the area, without that search. A layer's band edges are calculated apart, in the same functional on a k-mesh, and lined up by the potential at its inner atoms. They are the bulk material's, and lack a thin layer's confinement, though a monolayer's are those of the lone sheet. A crystal's have r²SCAN's shift from spin–orbit coupling, which nothing else has, and a glass's lie in the tails of its bands. No energy has vibrations or temperature.", "known_errors": "Against 10 measured levels of dangling bonds at Si and SiC under SiO₂, HSE06 was 0.58 eV off on average (28% of the gap). That failed our check, as it did no better between like cases than predicting no change. On Si its +1/0 levels were on average 0.31 eV too low (28%), and its 0/−1 levels 0.13 eV too high (12%). On SiC those of a C adatom over a second-layer C, which may not be the measured centre, were 2.01 eV too high (62%). Against 46 measured levels of main-group defects in bulk crystals, placed in the middle of such stacks' channels, HSE06 gave a value for 43, and was 0.13 eV off on average (7% of the gap). That missed our marks, but beat predicting no change between like cases. Against 24 measured levels of transition metals placed likewise, HSE06 was 0.18 eV off on average (13% of the gap). That passed our check. Against 9 measured levels in insulators, which are less surely assigned, HSE06 gave a value for 7, and was 0.54 eV off on average (8% of the insulator's calculated gap), mostly too low. That missed our marks, but beat predicting no change between like cases. Against 36 measured valence offsets at insulators, HSE06 was 0.73 eV off on average (36% of their size), mostly too low. That missed our marks, but beat predicting no change between like cases. HSE06's isotropic hyperfine couplings were a median of 22% from 9 measured ones. That missed our marks, but beat predicting no change between like cases. This stack's HSE06 barrier for holes from GaAs into amorphous HfO₂, as a mean over its interfaces, is 0.92 eV (38%) over the median of 3 laboratories' measurements, which span 0.8 eV. This stack's HSE06 barrier for electrons from the valence edge of GaAs into amorphous HfO₂, as a mean over its interfaces, is 1.04 eV (32%) under one laboratory's measurement. A 4×4 k-mesh moved r²SCAN's formation energies of seven defects by up to 0.03 eV (about 1%) in a stack on Si that is 12 Å wide, and a Si vacancy's by 0.18 eV (about 5%) in one of 11 Å. The search for forms had one round unless the method says two, and it can miss a lower one, above all in a glass. After one round, a harder search put some charge over 0.1 eV lower in r²SCAN in 18 of 70 random defects, by 0.55 eV on average (19% of those formation energies) and up to 1.3. After two, a third round did so in 8 of 50 others, by 0.47 eV on average (23% of those formation energies) and up to 1.0. A state with fewer than two unpaired electrons had our DFT code's light search for lower electronic states, and its standard one lowered none of 180 such states. In 139 defects, VASP's r²SCAN levels on the same structures differed by 0.02 eV on average (0.8% of the first layer's HSE06 gap).", "notes": ["In HSE06 these atoms have left their sites in the clean stack, by up to 1.9 Å: in charge −1, −2, −3 and −4, O105 and O138. The energies and levels of such a charge include that rearrangement.", "In charge 0 the atoms ended in different forms in HSE06 and r²SCAN, so part of their difference is one of structure.", "In HSE06's charge −1, −2, −3 and −4 the stack has rebonded well beyond the defect, and an atom over 5 Å away has moved by over 1 Å. Its energy and levels include that rearrangement.", "In HSE06's charge −2, −3 and −4 one of the stack's own H atoms has left its bond (As12–H110), which makes another defect. Its energy and levels include that reaction.", "In HSE06's charge −1, −2, −3 and −4 the atoms that have moved or rebonded reach nearly or right across the cell, so that form may need its own periodic images. ", "At a level outside the gap of GaAs, one of the two charges would in time give its carrier to those bands. It stays at the defect here, since this thin cell's gap is wider or its own atoms hold it."], "conventions": "Edges, levels and orbitals count from each functional's own valence edge of GaAs, where that layer comes nearest to the defect. A formation energy has the Fermi level there, and exchanges atoms with grey As and α-Ga. A solid element has its r²SCAN structure, with rVV10 for As, a dense k-mesh, and no spin unless it's Cr, Mn, Fe, Co or Ni. A hybrid's energy for a metal is a doubtful zero, as the program often warned there of an unstable state, and its search lowered Co and Ni by 0.1 to 0.3 eV an atom. Atoms keep their numbers in the clean stack. The near atoms' places count from the defect's centre, with z across the layers. Each is at its periodic image nearest that, so a bond may cross the cell's edge. An IAO charge is an atom's charge in our DFT code's intrinsic atomic orbitals. A distortion includes any shift of whole layers against each other, which so small a cell can exaggerate.", "the_site_in_the_clean_stack_in_HSE06": {"atoms": [{"atom": "Ga4", "bonds_angstrom": ["O 1.970", "As 2.442", "As 2.444", "As 2.490"], "bond_angles_degrees": [94.9, 107.6, 111.0, 111.3, 113.8, 116.2], "iao_charge": 0.33}]}, "band_edges_eV": {"HSE06": {"GaAs": {"valence": 0.0, "conduction": 1.25}, "amorphous HfO₂": {"valence": -3.11, "conduction": 2.44}}, "HISS": {"GaAs": {"valence": 0.0, "conduction": 1.62}, "amorphous HfO₂": {"valence": -3.54, "conduction": 2.82}}, "TASK": {"GaAs": {"valence": 0.0, "conduction": 1.56}, "amorphous HfO₂": {"valence": -2.75, "conduction": 2.57}}, "r²SCAN": {"GaAs": {"valence": 0.0, "conduction": 0.85}, "amorphous HfO₂": {"valence": -2.57, "conduction": 1.87}}, "G₀W₀ from HSE06, in the bulk crystal, on HSE06's scale, with no like correction to the defect's levels": {"known_error": "G₀W₀'s edges aren't shown to be better than the hybrids'. It has no vertex terms or vibrations, its gap of Si is 1.41 eV, or 26% over the 1.12 measured at room temperature, and a start from r²SCAN made seven crystals' gaps 6 to 15% narrower.", "GaAs": {"valence": -0.58, "conduction": 0.91}}}, "lowest held charges as the Fermi level rises through the gap of GaAs": {"HSE06": ["+2", "0", "−2"], "HISS": ["+2", "0", "−2"], "TASK": ["0", "−2", "−4"], "r²SCAN": ["0", "−2"]}, "charge_transition_levels": [{"charges": "+2/+1", "eV": {"HSE06": 0.27, "HISS": 0.4, "TASK": 0.09, "r²SCAN": -0.1}, "against GaAs": {"in the gap": ["HSE06", "HISS", "TASK"], "under the valence edge": ["r²SCAN"]}, "in_HSE06": {"both_charges_can_be_the_lowest": false, "mass_weighted_distortion_angstrom_root_u": 7.0, "note": "The two charges differ in their bonds, so the distortion and any relaxation energy include that rebonding, which may have a barrier.", "from the edges of GaAs, eV": {"over_valence": 0.27}, "from the edges of amorphous HfO₂, eV": {"over_valence": 3.38, "under_conduction": 2.17}, "at the fixed atoms of charge +2": {"vertical_level_eV": 0.75, "relaxation_energy_eV": 0.48}, "eV in a cell of twice the area": 0.26}}, {"charges": "+2/0", "eV": {"HSE06": 0.07, "HISS": 0.18, "TASK": -0.15, "r²SCAN": -0.23}, "against GaAs": {"in the gap": ["HSE06", "HISS"], "under the valence edge": ["TASK", "r²SCAN"]}, "in_HSE06": {"both_charges_can_be_the_lowest": true, "mass_weighted_distortion_angstrom_root_u": 17.2, "note": "The two charges differ in their bonds, so the distortion and any relaxation energy include that rebonding, which may have a barrier.", "from the edges of GaAs, eV": {"over_valence": 0.07, "under_conduction": 1.18}, "from the edges of amorphous HfO₂, eV": {"over_valence": 3.18, "under_conduction": 2.37}, "eV in a cell of twice the area": 0.09}}, {"charges": "+1/0", "eV": {"HSE06": -0.13, "HISS": -0.04, "TASK": -0.39, "r²SCAN": -0.37}, "against GaAs": {"under the valence edge": ["HSE06", "HISS", "TASK", "r²SCAN"]}, "in_HSE06": {"both_charges_can_be_the_lowest": false, "mass_weighted_distortion_angstrom_root_u": 13.3, "note": "The two charges differ in their bonds, so the distortion and any relaxation energy include that rebonding, which may have a barrier.", "from the edges of GaAs, eV": {"over_valence": -0.13, "under_conduction": 1.38}, "from the edges of amorphous HfO₂, eV": {"over_valence": 2.98, "under_conduction": 2.57}, "at the fixed atoms of charge +1": {"vertical_level_eV": 0.36, "relaxation_energy_eV": 0.49}, "eV in a cell of twice the area": -0.08}}, {"charges": "0/−1", "eV": {"HSE06": 1.28, "HISS": 1.57, "TASK": 1.06, "r²SCAN": 0.97}, "against GaAs": {"over the conduction edge": ["HSE06", "r²SCAN"], "in the gap": ["HISS", "TASK"]}, "in_HSE06": {"both_charges_can_be_the_lowest": false, "mass_weighted_distortion_angstrom_root_u": 17.4, "note": "The two charges differ in their bonds, so the distortion and any relaxation energy include that rebonding, which may have a barrier.", "from the edges of GaAs, eV": {"over_valence": 1.28, "under_conduction": -0.03}, "from the edges of amorphous HfO₂, eV": {"over_valence": 4.39, "under_conduction": 1.17}, "at the fixed atoms of charge 0": {"vertical_level_eV": 1.88, "relaxation_energy_eV": 0.6}, "at the fixed atoms of charge −1": {"vertical_level_eV": 0.73}}}, {"charges": "0/−2", "eV": {"HSE06": 1.0, "HISS": 1.27, "TASK": 0.81, "r²SCAN": 0.73}, "against GaAs": {"in the gap": ["HSE06", "HISS", "TASK", "r²SCAN"]}, "in_HSE06": {"both_charges_can_be_the_lowest": true, "mass_weighted_distortion_angstrom_root_u": 19.9, "note": "The two charges differ in their bonds, so the distortion and any relaxation energy include that rebonding, which may have a barrier.", "from the edges of GaAs, eV": {"over_valence": 1.0, "under_conduction": 0.25}, "from the edges of amorphous HfO₂, eV": {"over_valence": 4.11, "under_conduction": 1.44}}}, {"charges": "−1/−2", "eV": {"r²SCAN": 0.5}, "against GaAs": {"in the gap": ["HSE06", "HISS", "TASK", "r²SCAN"]}, "in_HSE06": {"both_charges_can_be_the_lowest": false, "mass_weighted_distortion_angstrom_root_u": 9.0, "that without the shift of the whole GaAs against the rest": 8.0, "note": "The two charges differ in their bonds, so the distortion and any relaxation energy include that rebonding, which may have a barrier.", "from the edges of GaAs, eV": {"under_conduction": 0.53}, "from the edges of amorphous HfO₂, eV": {"over_valence": 3.83, "under_conduction": 1.72}, "at the fixed atoms of charge −1": {"vertical_level_eV": 1.81, "relaxation_energy_eV": 1.09}}}, {"charges": "−2/−3", "eV": {"HSE06": 1.48, "HISS": 1.65, "TASK": 1.42, "r²SCAN": 1.19}, "against GaAs": {"over the conduction edge": ["HSE06", "HISS", "r²SCAN"], "in the gap": ["TASK"]}, "in_HSE06": {"both_charges_can_be_the_lowest": false, "mass_weighted_distortion_angstrom_root_u": 8.3, "note": "The two charges differ in their bonds, so the distortion and any relaxation energy include that rebonding, which may have a barrier.", "from the edges of GaAs, eV": {"over_valence": 1.48, "under_conduction": -0.23}, "from the edges of amorphous HfO₂, eV": {"over_valence": 4.59, "under_conduction": 0.97}, "at the fixed atoms of charge −2": {"vertical_level_eV": 2.03}}}, {"charges": "−2/−4", "eV": {"HSE06": 1.45, "HISS": 1.64, "TASK": 1.36, "r²SCAN": 1.19}, "against GaAs": {"over the conduction edge": ["HSE06", "HISS", "r²SCAN"], "in the gap": ["TASK"]}, "in_HSE06": {"both_charges_can_be_the_lowest": true, "mass_weighted_distortion_angstrom_root_u": 12.9, "note": "The two charges differ in their bonds, so the distortion and any relaxation energy include that rebonding, which may have a barrier.", "from the edges of GaAs, eV": {"over_valence": 1.45, "under_conduction": -0.2}, "from the edges of amorphous HfO₂, eV": {"over_valence": 4.56, "under_conduction": 1.0}}}, {"charges": "−3/−4", "eV": {"HSE06": 1.41, "HISS": 1.63, "TASK": 1.3, "r²SCAN": 1.19}, "against GaAs": {"over the conduction edge": ["HSE06", "HISS", "r²SCAN"], "in the gap": ["TASK"]}, "in_HSE06": {"both_charges_can_be_the_lowest": false, "mass_weighted_distortion_angstrom_root_u": 5.7, "note": "The two charges differ in their bonds, so the distortion and any relaxation energy include that rebonding, which may have a barrier.", "from the edges of GaAs, eV": {"over_valence": 1.41, "under_conduction": -0.16}, "from the edges of amorphous HfO₂, eV": {"over_valence": 4.53, "under_conduction": 1.03}, "at the fixed atoms of charge −3": {"vertical_level_eV": 1.97}, "at the fixed atoms of charge −4": {"vertical_level_eV": 0.94}}}], "U = E(q+1) + E(q−1) − 2E(q), in eV, by q": {"+1": {"HSE06": -0.4, "HISS": -0.44, "r²SCAN": -0.27}, "0": {"HSE06": 1.41, "HISS": 1.6, "TASK": 1.45, "r²SCAN": 1.33}, "−2": {"r²SCAN": 0.69}, "−3": {"HSE06": -0.06, "HISS": -0.02, "TASK": -0.12, "r²SCAN": 0.0}}, "charge_states": [{"charge": "+2", "formation_energy_eV": {"HSE06": 2.07, "HISS": 1.95, "r²SCAN": 2.54}, "in_HSE06": {"net_spin_moment_mu_B": 0, "atoms": [{"atom": "As218", "bonds_angstrom": {"O105": 1.829, "As3": 2.442, "As6": 2.454, "As16": 2.465}, "bond_angles_degrees": [96.7, 107.2, 112.0, 112.6, 113.2, 113.9], "iao_charge": 0.73}], "new_bonds_angstrom": {"As3–As218": 2.44, "As6–As218": 2.45, "As16–As218": 2.47, "O105–As218": 1.83}, "largest_move_of_a_host_atom_angstrom": {"within 5 Å": 0.18, "beyond": 0.07}, "localised_orbitals": [{"spin": "both", "filling": 0.0, "largest_shares": {"As16": 0.16, "As3": 0.16, "As6": 0.14, "As218": 0.12}}, {"eV": 1.52, "spin": "both", "filling": 0.0, "share_on_the_near_atoms": 0.65, "largest_shares": {"As218": 0.23, "O105": 0.08, "As6": 0.05, "As16": 0.05}}], "included_correction_for_periodic_images_eV": 0.22, "near_atoms_angstrom": {"As218": [-0.21, -0.12, 0.03], "O105": [0.53, -0.49, -1.6], "As16": [1.47, 0.03, 1.82], "As3": [-1.56, 1.9, -0.24], "As6": [-1.55, -2.17, 0.2], "Hf177": [-0.32, -2.32, -2.42], "O155": [-1.87, -0.94, -2.69], "Hf200": [0.57, 0.54, -3.55], "Ga30": [-0.06, 0.01, 3.89], "Ga2": [0.08, 3.9, -0.11], "O167": [-1.12, 1.59, -3.4], "Ga13": [-2.85, 2.01, 1.9], "Ga19": [3.04, 2.05, 1.57], "Ga21": [2.88, -2.02, 1.89], "Ga15": [-2.98, -2.01, 2.19], "H110": [3.59, -2.0, -1.16], "Ga5": [-0.12, -4.26, 0.22]}}, "change of HSE06's formation energy in a cell of twice the area, eV": -0.03}, {"charge": "+1", "formation_energy_eV": {"HSE06": 2.34, "HISS": 2.35, "r²SCAN": 2.44}, "in_HSE06": {"net_spin_moment_mu_B": 1, "atoms": [{"atom": "As218", "bonds_angstrom": {"As3": 2.428, "As16": 2.436, "As6": 2.455}, "bond_angles_degrees": [109.4, 113.7, 117.0], "iao_charge": 0.34}, {"atom": "O125", "bonds_angstrom": {"Hf177": 1.982, "Hf168": 2.19, "Hf198": 2.212}, "bond_angles_degrees": [103.1, 118.1, 135.9], "iao_charge": -0.77, "iao_charge_in_the_clean_stack": -0.8}, {"atom": "Hf200", "bonds_angstrom": {"O153": 1.974, "O105": 1.976, "O167": 1.999, "O189": 2.031, "O138": 2.297}, "iao_charge": 1.57, "iao_charge_in_the_clean_stack": 1.59}], "new_bonds_angstrom": {"As3–As218": 2.43, "As6–As218": 2.46, "As16–As218": 2.44}, "broken_bonds_angstrom": {"O125–Hf200": 3.04}, "largest_move_of_a_host_atom_angstrom": {"within 5 Å": 0.34, "beyond": 0.33}, "hirshfeld_spins": {"As218": 0.38, "As16": 0.11, "O105": 0.09, "As3": 0.08}, "hyperfine_couplings_MHz": [{"atom": "As218", "isotope": "As-75", "isotropic": 1162.8, "principal_values": [1011.3, 1024.5, 1452.4]}, {"atom": "O105", "isotope": "O-17", "isotropic": -77.8, "principal_values": [-105.7, -63.9, -63.7]}, {"atom": "As16", "isotope": "As-75", "isotropic": -10.0, "principal_values": [-64.0, -50.4, 84.5]}, {"atom": "As3", "isotope": "As-75", "isotropic": 1.7, "principal_values": [-46.5, -25.2, 76.9]}], "localised_orbitals": [{"eV": 0.3, "spin": "down", "filling": 0.0, "largest_shares": {"As218": 0.28, "As16": 0.12, "As3": 0.1, "O105": 0.07}}, {"eV": 1.23, "spin": "up", "filling": 0.0, "share_on_the_near_atoms": 0.74, "largest_shares": {"As218": 0.2, "As6": 0.14, "As3": 0.12, "As16": 0.1}}, {"eV": 1.4, "spin": "down", "filling": 0.0, "largest_shares": {"As218": 0.24, "As6": 0.12, "As3": 0.1, "As16": 0.08}}], "included_correction_for_periodic_images_eV": 0.06, "near_atoms_angstrom": {"As218": [-0.17, -0.02, 0.18], "O105": [0.64, -2.09], "As16": [1.43, 0.08, 2.01], "As3": [-1.6, 1.91, -0.14], "As6": [-1.54, -2.06, 0.19], "Hf177": [-0.27, -2.27, -2.59], "O155": [-1.92, -0.95, -2.76], "Hf200": [0.71, -3.58], "Ga2": [0.01, 3.91, -0.08], "O167": [-1.16, 1.66, -3.36], "Ga21": [2.84, -1.97, 1.95], "Ga19": [3.01, 2.07, 1.63], "Ga30": [-0.09, 0.04, 4.0], "Ga13": [-2.9, 2.06, 1.95], "Ga5": [-0.15, -4.14, 0.18], "Ga15": [-2.96, -1.98, 2.17], "H110": [3.53, -1.94, -1.12], "O153": [1.85, 2.23, -3.55], "O138": [2.67, -0.2, -3.9], "O125": [-2.24, -4.3], "O189": [0.22, 0.22, -5.51], "Hf198": [2.93, -2.16, -4.22], "Hf168": [0.28, -1.68, -6.37]}}, "change of HSE06's formation energy in a cell of twice the area, eV": -0.03}, {"charge": "0", "formation_energy_eV": {"HSE06": 2.21, "HISS": 2.31, "r²SCAN": 2.07}, "in_HSE06": {"net_spin_moment_mu_B": 0, "atoms": [{"atom": "As218", "bonds_angstrom": {"As16": 2.442, "As3": 2.476, "As6": 2.503}, "bond_angles_degrees": [101.8, 109.2, 111.4], "iao_charge": 0.13}, {"atom": "O125", "bonds_angstrom": {"Hf177": 2.0, "Hf168": 2.155, "Hf198": 2.183}, "bond_angles_degrees": [105.5, 116.7, 127.7], "iao_charge": -0.77, "iao_charge_in_the_clean_stack": -0.8}, {"atom": "Hf200", "bonds_angstrom": {"O167": 1.933, "O105": 1.937, "O153": 1.993, "O189": 2.008, "O164": 2.283}, "iao_charge": 1.51, "iao_charge_in_the_clean_stack": 1.59}, {"atom": "O138", "bonds_angstrom": {"Hf198": 1.939, "Hf113": 1.94}, "bond_angles_degrees": [142.3], "iao_charge_in_the_clean_stack": -0.78}, {"atom": "O164", "bonds_angstrom": {"Hf130": 1.985, "Hf184": 2.245, "Hf200": 2.283}, "bond_angles_degrees": [95.2, 98.1, 135.7], "iao_charge": -0.81, "iao_charge_in_the_clean_stack": -0.78}, {"atom": "Hf205", "bonds_angstrom": {"O209": 2.014, "O180": 2.057, "O115": 2.063, "O215": 2.122, "O193": 2.171, "O167": 2.223}, "iao_charge": 1.59, "iao_charge_in_the_clean_stack": 1.58}], "new_bonds_angstrom": {"As3–As218": 2.48, "As6–As218": 2.5, "As16–As218": 2.44, "Hf117–O204": 2.59, "O164–Hf200": 2.28}, "broken_bonds_angstrom": {"O125–Hf200": 3.57, "O138–Hf200": 3.38, "O164–Hf205": 2.96}, "largest_move_of_a_host_atom_angstrom": {"within 5 Å": 0.93, "beyond": 0.52}, "included_correction_for_periodic_images_eV": -0.01, "near_atoms_angstrom": {"As218": [0.0, 0.0, 0.0], "As16": [1.36, 0.11, 2.03], "As3": [-1.6, 1.89, -0.12], "As6": [-1.54, -1.97, 0.15], "O105": [0.66, -0.4, -2.68], "Hf177": [-0.29, -2.11, -2.7], "O155": [-1.98, -0.83, -2.77], "Ga2": [-0.05, 3.91, -0.12], "Ga21": [2.78, -1.91, 1.98], "Ga19": [2.95, 2.06, 1.65], "Ga30": [-0.09, 0.08, 4.0], "Hf200": [0.25, 1.09, -3.85], "Ga5": [-0.18, -4.02, 0.12], "Ga13": [-2.89, 2.08, 1.93], "O167": [-1.42, 1.92, -3.33], "H110": [3.49, -1.87, -1.1], "Ga15": [-2.95, -1.93, 2.12], "O153": [1.86, 2.2, -3.45], "O138": [3.3, -0.37, -3.72], "O125": [0.78, -2.4, -4.37], "Hf198": [2.95, -2.22, -4.18], "O189": [0.11, 0.15, -5.62], "O209": [4.5, -3.41], "O180": [-3.73, 2.68, -3.39], "Hf113": [3.45, 1.4, -4.49], "Hf184": [1.38, 4.23, -4.11], "O164": [0.29, 2.76, -5.41], "Hf205": [-2.21, 3.79, -4.22], "Hf168": [0.31, -1.73, -6.37], "O215": [-2.75, 5.52, -3.12], "O193": [-2.76, 2.53, -5.9], "Hf130": [1.65, -6.99], "O115": [-1.93, 4.87, -5.96]}}, "change of HSE06's formation energy in a cell of twice the area, eV": 0.02, "higher_forms_without_the_electronic_search": {"r²SCAN": [{"eV_higher": 0.08, "net_spin_moment_mu_B": 0, "new_bonds_angstrom": {"As3–As218": 2.49, "As6–As218": 2.52, "As16–As218": 2.45, "Hf117–O204": 2.55, "O164–Hf200": 2.28}, "broken_bonds_angstrom": {"O125–Hf200": 3.59, "O138–Hf200": 3.47, "O164–Hf205": 2.97}}, {"eV_higher": 0.16, "net_spin_moment_mu_B": 0, "new_bonds_angstrom": {"As3–As218": 2.47, "As6–As218": 2.47, "As16–As218": 2.47}, "broken_bonds_angstrom": {"O125–Hf200": 3.01}}, {"eV_higher": 0.58, "net_spin_moment_mu_B": 0, "new_bonds_angstrom": {"As3–As218": 2.48, "As16–As218": 2.49, "O105–As218": 1.88}}, {"eV_higher": 0.69, "net_spin_moment_mu_B": 0, "new_bonds_angstrom": {"As3–As218": 2.49, "As6–As218": 2.48, "As16–As218": 2.49, "O105–Hf113": 2.06, "O105–Hf198": 2.13, "Hf117–O204": 2.38, "O118–Hf177": 2.02, "Hf128–O204": 2.25, "O138–Hf140": 2.31, "O155–Hf200": 2.15, "O161–Hf177": 2.17}, "broken_bonds_angstrom": {"As6–Hf177": 3.8, "O105–Hf177": 3.28, "O106–Hf214": 4.15, "Hf113–O204": 3.08, "O118–Hf184": 3.47, "Hf128–O156": 3.04, "O138–Hf200": 4.45, "O155–Hf177": 3.17}}]}}, {"charge": "−1", "formation_energy_eV": {"HSE06": 3.48, "HISS": 3.87, "r²SCAN": 3.04}, "in_HSE06": {"net_spin_moment_mu_B": 1, "atoms": [{"atom": "As218", "bonds_angstrom": {"As6": 2.426, "As16": 2.458, "Hf177": 2.991}, "bond_angles_degrees": [69.3, 107.6, 134.8], "iao_charge": -0.07}, {"atom": "As3", "bonds_angstrom": {"Ga13": 2.4, "Ga2": 2.478, "Hf127": 2.907}, "bond_angles_degrees": [104.4, 121.4, 126.5], "iao_charge": -0.3, "iao_charge_in_the_clean_stack": -0.3}, {"atom": "Hf113", "bonds_angstrom": {"O138": 1.946, "O186": 1.994, "O163": 2.023, "O153": 2.046, "O105": 2.398}, "iao_charge": 1.51, "iao_charge_in_the_clean_stack": 1.51}, {"atom": "O123", "bonds_angstrom": {"Hf207": 2.035, "Hf149": 2.164, "Hf184": 2.181}, "bond_angles_degrees": [99.2, 103.4, 113.1], "iao_charge_in_the_clean_stack": -0.8}, {"atom": "O204", "bonds_angstrom": {"Hf140": 2.095, "Hf216": 2.132, "Hf117": 2.336, "Hf128": 2.358}, "bond_angles_degrees": [89.0, 89.2, 95.6, 104.3, 114.0, 149.8], "iao_charge_in_the_clean_stack": -0.82}, {"atom": "O125", "bonds_angstrom": {"Hf177": 1.961, "Hf168": 2.105, "Hf198": 2.3}, "bond_angles_degrees": [102.2, 103.0, 130.0], "iao_charge": -0.75, "iao_charge_in_the_clean_stack": -0.8}, {"atom": "Hf200", "bonds_angstrom": {"O167": 1.97, "O189": 2.003, "O153": 2.051, "O105": 2.139, "O164": 2.182, "O155": 2.245}, "iao_charge": 1.51, "iao_charge_in_the_clean_stack": 1.59}, {"atom": "Hf128", "bonds_angstrom": {"O210": 2.025, "O129": 2.075, "O134": 2.079, "O121": 2.102, "O122": 2.122, "O204": 2.358, "O166": 2.784, "O171": 2.812}, "iao_charge": 1.55, "iao_charge_in_the_clean_stack": 1.56}], "new_bonds_angstrom": {"As6–As218": 2.43, "As16–As218": 2.46, "O105–Hf113": 2.4, "O105–Hf198": 2.33, "Hf117–O204": 2.34, "Hf128–O204": 2.36, "O155–Hf200": 2.25, "O164–Hf200": 2.18, "Hf177–As218": 2.99, "O197–Hf205": 2.76}, "broken_bonds_angstrom": {"Hf113–O123": 2.85, "Hf113–O204": 3.2, "O125–Hf200": 3.63, "Hf128–O156": 3.1, "O138–Hf200": 4.34, "Hf152–O155": 2.97, "O164–Hf205": 3.15}, "largest_move_of_a_host_atom_angstrom": {"within 5 Å": 1.81, "beyond": 1.48}, "hirshfeld_spins": {"As3": 0.34, "As218": 0.19, "Hf177": 0.09, "As16": 0.05}, "hyperfine_couplings_MHz": [{"atom": "As218", "isotope": "As-75", "isotropic": 1108.6, "principal_values": [1047.0, 1073.0, 1205.9]}, {"atom": "As3", "isotope": "As-75", "isotropic": 330.1, "principal_values": [209.9, 214.1, 566.2]}, {"atom": "As16", "isotope": "As-75", "isotropic": 98.7, "principal_values": [83.8, 86.7, 125.8]}, {"atom": "Hf177", "isotope": "Hf-177", "isotropic": 74.7, "principal_values": [70.5, 71.5, 82.0]}], "localised_orbitals": [{"eV": 0.83, "spin": "up", "filling": 1.0, "largest_shares": {"As3": 0.3, "As218": 0.22, "Hf177": 0.07, "As16": 0.06}}, {"eV": 1.76, "spin": "down", "filling": 0.0, "share_on_the_near_atoms": 0.71, "largest_shares": {"As3": 0.24, "As218": 0.17, "Hf177": 0.07, "As16": 0.06}}], "included_correction_for_periodic_images_eV": 0.01, "near_atoms_angstrom": {"As218": [0.06, -0.19, -0.2], "As16": [1.44, -0.05, 1.83], "As6": [-1.52, -2.0, 0.12], "As3": [-1.7, 2.04, -0.32], "Hf177": [0.01, -1.98, -2.6], "O155": [-1.32, -0.42, -2.96], "O105": [1.52, -0.41, -3.31], "Ga30": [-0.04, 0.03, 3.83], "Ga19": [2.93, 1.97, 1.54], "Ga2": [-0.12, 3.95, -0.22], "Ga13": [-2.85, 2.11, 1.79], "Ga21": [2.88, -1.99, 1.96], "Ga5": [-0.16, -4.03, 0.12], "Hf200": [0.08, 1.04, -3.92], "Ga15": [-2.93, -1.92, 2.08], "Hf127": [-2.98, -2.71], "H110": [3.57, -1.99, -1.12], "O153": [1.58, 2.26, -3.22], "O167": [-1.48, 2.13, -3.42], "O125": [0.71, -2.5, -4.35], "Hf113": [3.21, 1.2, -3.86], "Hf198": [2.95, -2.05, -4.13], "O138": [4.13, -3.67], "O189": [-0.07, 0.17, -5.72], "Hf184": [1.26, 4.23, -4.05], "O164": [0.28, 2.68, -5.35], "O163": [2.58, 0.96, -5.76], "Hf168": [0.27, -1.75, -6.27], "O186": [4.82, 2.36, -4.01], "O123": [2.93, 3.62, -5.32], "Hf117": [-4.8, 2.05, -5.18], "Hf140": [-4.95, -1.23, -5.38], "Hf149": [4.56, 4.4, -4.13], "Hf216": [3.51, -0.26, -7.21], "O210": [-3.83, -0.31, -7.08], "O204": [5.26, 0.36, -6.16], "Hf207": [2.62, 4.67, -7.04], "O129": [-5.3, 2.58, -7.13], "O166": [4.81, -1.51, -8.1], "O121": [4.23, 1.0, -8.57], "Hf128": [-5.04, -8.22], "O134": [-3.45, 2.01, -8.87], "O122": [-5.2, -0.14, -10.1], "O171": [5.6, 2.52, -10.37]}}, "higher_forms_without_the_electronic_search": {"r²SCAN": [{"eV_higher": 0.08, "net_spin_moment_mu_B": 1, "new_bonds_angstrom": {"As3–As218": 2.47, "As16–As218": 2.43, "O105–Hf113": 2.44, "O105–Hf198": 2.31, "Hf117–O204": 2.32, "Hf128–O204": 2.38, "O155–Hf200": 2.23, "O164–Hf200": 2.19, "Hf177–As218": 3.2, "O197–Hf205": 2.75}, "broken_bonds_angstrom": {"Hf113–O123": 2.85, "Hf113–O204": 3.18, "O125–Hf200": 3.64, "Hf128–O156": 3.11, "O138–Hf200": 4.34, "Hf152–O155": 3.05, "O164–Hf205": 3.15}}, {"eV_higher": 0.3, "net_spin_moment_mu_B": 1, "new_bonds_angstrom": {"As3–As218": 2.43, "As16–As218": 2.44}, "broken_bonds_angstrom": {"O125–Hf200": 3.24}}, {"eV_higher": 0.7, "net_spin_moment_mu_B": 1, "new_bonds_angstrom": {"As3–As218": 2.45, "As16–As218": 2.78, "O105–As218": 1.91}}]}}, {"charge": "−2", "formation_energy_eV": {"HSE06": 4.21, "HISS": 4.85, "r²SCAN": 3.53}, "in_HSE06": {"net_spin_moment_mu_B": 0, "atoms": [{"atom": "As218", "bonds_angstrom": {"As16": 2.461, "As3": 2.485, "As6": 2.489}, "bond_angles_degrees": [103.4, 103.8, 112.1], "iao_charge": 0.16}, {"atom": "As12", "bonds_angstrom": {"Ga11": 2.407, "Ga10": 2.417, "Ga21": 2.429}, "bond_angles_degrees": [95.1, 105.4, 105.8], "iao_charge": -0.18, "iao_charge_in_the_clean_stack": -0.05}, {"atom": "H110", "bonds_angstrom": {"Hf177": 1.87}, "iao_charge": -0.26, "iao_charge_in_the_clean_stack": 0.04}, {"atom": "Hf113", "bonds_angstrom": {"O138": 1.955, "O186": 2.007, "O163": 2.034, "O153": 2.06, "O105": 2.277}, "iao_charge": 1.51, "iao_charge_in_the_clean_stack": 1.51}, {"atom": "O123", "bonds_angstrom": {"Hf207": 2.023, "Hf149": 2.165, "Hf184": 2.179}, "bond_angles_degrees": [99.3, 103.7, 113.8], "iao_charge": -0.78, "iao_charge_in_the_clean_stack": -0.8}, {"atom": "O204", "bonds_angstrom": {"Hf140": 2.098, "Hf216": 2.145, "Hf128": 2.31, "Hf117": 2.311}, "bond_angles_degrees": [90.1, 90.7, 96.5, 105.5, 113.2, 148.9], "iao_charge_in_the_clean_stack": -0.82}, {"atom": "O125", "bonds_angstrom": {"Hf177": 1.994, "Hf168": 2.057, "Hf198": 2.281}, "bond_angles_degrees": [101.2, 104.1, 130.6], "iao_charge": -0.75, "iao_charge_in_the_clean_stack": -0.8}, {"atom": "Hf200", "bonds_angstrom": {"O167": 1.972, "O189": 2.014, "O153": 2.044, "O105": 2.16, "O164": 2.182, "O155": 2.208}, "iao_charge": 1.51, "iao_charge_in_the_clean_stack": 1.59}], "new_bonds_angstrom": {"As3–As218": 2.49, "As6–As218": 2.49, "As16–As218": 2.46, "O105–Hf113": 2.28, "O105–Hf198": 2.33, "H110–Hf177": 1.87, "Hf117–O204": 2.31, "Hf128–O204": 2.31, "O138–Hf140": 2.79, "O155–Hf200": 2.21, "O164–Hf200": 2.18, "O197–Hf205": 2.75}, "broken_bonds_angstrom": {"As12–H110": 3.08, "Hf113–O123": 2.91, "Hf113–O204": 3.25, "O125–Hf200": 3.63, "Hf128–O156": 3.11, "O138–Hf200": 4.41, "Hf152–O155": 3.05, "O164–Hf205": 3.15, "Hf168–O178": 2.87}, "largest_move_of_a_host_atom_angstrom": {"within 5 Å": 2.36, "beyond": 1.55}, "included_correction_for_periodic_images_eV": 0.17, "near_atoms_angstrom": {"As218": [-0.02, 0.08, -0.19], "As16": [1.39, 0.06, 1.82], "H110": [1.22, -1.78, -0.97], "As6": [-1.49, -1.91, 0.09], "As3": [-1.62, 1.98, -0.19], "Hf177": [0.12, -1.99, -2.47], "O155": [-1.28, -0.43, -2.95], "O105": [1.6, -0.4, -3.33], "Ga30": [-0.04, 0.08, 3.85], "Ga19": [2.94, 2.02, 1.54], "Ga21": [2.96, -1.89, 1.7], "Ga5": [-0.1, -3.98, 0.1], "Ga2": [-0.08, 3.99, -0.15], "Ga13": [-2.88, 2.13, 1.87], "Hf200": [0.08, 1.02, -3.92], "Ga15": [-2.92, -1.91, 2.07], "O153": [1.57, 2.24, -3.23], "O167": [-1.48, 2.11, -3.39], "As12": [4.23, -1.83, -0.36], "O125": [0.75, -2.53, -4.28], "Hf113": [3.2, 1.14, -3.83], "Hf198": [2.98, -2.1, -4.12], "Ga10": [-5.52, -0.02, -0.11], "O138": [4.2, -0.54, -3.76], "O189": [-0.03, 0.13, -5.72], "Hf184": [1.24, 4.19, -4.07], "O164": [0.26, 2.65, -5.36], "O163": [2.6, 0.96, -5.76], "Hf168": [0.23, -1.83, -6.14], "O186": [4.81, 2.32, -4.01], "Ga11": [5.48, -3.84, 0.1], "O123": [2.91, 3.61, -5.34], "Hf117": [-4.81, 2.02, -5.16], "Hf140": [-4.97, -1.26, -5.36], "Hf149": [4.55, 4.36, -4.13], "Hf216": [3.51, -0.26, -7.21], "O204": [5.3, 0.35, -6.18], "Hf207": [2.62, 4.66, -7.04], "Hf128": [-5.02, -8.2]}}, "higher_forms_without_the_electronic_search": {"r²SCAN": [{"eV_higher": 0.28, "net_spin_moment_mu_B": 0, "new_bonds_angstrom": {"As3–As218": 2.51, "As16–As218": 2.44, "O105–Hf113": 2.26, "O105–Hf198": 2.33, "Hf117–O204": 2.29, "Hf128–O204": 2.33, "O155–Hf200": 2.24, "O164–Hf200": 2.14, "Hf177–As218": 2.96, "O197–Hf205": 2.76}, "broken_bonds_angstrom": {"Hf113–O123": 2.94, "Hf113–O204": 3.24, "O125–Hf200": 3.55, "Hf128–O156": 3.11, "O138–Hf200": 4.4, "Hf152–O155": 3.32, "O164–Hf205": 3.13, "Hf168–O178": 3.08, "Hf177–O194": 3.23}}, {"eV_higher": 0.34, "net_spin_moment_mu_B": 0, "new_bonds_angstrom": {"As3–As218": 2.47, "As16–As218": 2.45, "O105–Hf113": 2.48, "O105–Hf198": 2.33, "H110–Hf177": 2.44, "H110–As218": 1.57, "Hf117–O204": 2.32, "Hf128–O204": 2.36, "O155–Hf200": 2.2, "O164–Hf200": 2.21, "O197–Hf205": 2.73}, "broken_bonds_angstrom": {"As12–H110": 4.31, "Hf113–O123": 2.84, "Hf113–O204": 3.2, "O125–Hf200": 3.63, "Hf128–O156": 3.12, "O138–Hf200": 4.33, "Hf152–O155": 3.07, "O164–Hf205": 3.16}}, {"eV_higher": 0.48, "net_spin_moment_mu_B": 0, "new_bonds_angstrom": {"Ga2–As218": 2.48, "As3–As218": 2.32, "As16–As218": 2.79, "Hf200–As218": 2.98}, "broken_bonds_angstrom": {"Ga2–As3": 3.39, "O125–Hf200": 3.24}}, {"eV_higher": 0.62, "net_spin_moment_mu_B": 0, "new_bonds_angstrom": {"As6–As218": 2.43, "As16–As218": 2.44, "O105–Hf113": 2.31, "O105–Hf198": 2.29, "Hf117–O204": 2.34, "Hf128–O204": 2.33, "O138–Hf140": 2.81, "O155–Hf200": 2.21, "O164–Hf200": 2.22, "Hf177–As218": 2.86, "O197–Hf205": 2.74}, "broken_bonds_angstrom": {"Hf113–O123": 2.86, "Hf113–O204": 3.21, "O125–Hf200": 3.61, "Hf128–O156": 3.1, "O138–Hf200": 4.4, "Hf152–O155": 2.99, "O164–Hf205": 3.16}}, {"eV_higher": 0.74, "net_spin_moment_mu_B": 0, "new_bonds_angstrom": {"As3–As218": 2.46, "As6–As218": 2.46, "As16–As218": 2.46, "O105–Hf113": 2.18, "O105–Hf198": 2.22, "H110–Hf177": 1.84, "Hf117–O204": 2.31, "Hf128–O204": 2.31, "O138–Hf140": 2.65, "O155–Hf200": 2.2, "O164–Hf200": 2.2, "O197–Hf205": 2.72}, "broken_bonds_angstrom": {"As12–H110": 3.42, "Hf113–O123": 2.85, "Hf113–O204": 3.19, "O125–Hf200": 3.61, "Hf128–O156": 3.09, "O138–Hf200": 4.44, "Hf152–O155": 3.13, "O164–Hf205": 3.15}}, {"eV_higher": 0.91, "net_spin_moment_mu_B": 0, "new_bonds_angstrom": {"As3–As218": 2.49, "Ga15–As218": 2.48, "As16–As218": 2.48}, "broken_bonds_angstrom": {"Ga15–As23": 3.28, "O125–Hf200": 3.09}}, {"eV_higher": 0.94, "net_spin_moment_mu_B": 0, "new_bonds_angstrom": {"As3–As218": 2.38, "As6–As218": 2.57, "Hf127–As218": 2.92, "Hf200–As218": 2.97}, "broken_bonds_angstrom": {"O125–Hf200": 3.3}}]}}, {"charge": "−3", "formation_energy_eV": {"HSE06": 5.68, "HISS": 6.5, "r²SCAN": 4.72}, "in_HSE06": {"net_spin_moment_mu_B": 1, "atoms": [{"atom": "As218", "bonds_angstrom": {"As16": 2.418, "As3": 2.441}, "bond_angles_degrees": [114.1], "iao_charge": 0.01}, {"atom": "As12", "bonds_angstrom": {"Ga11": 2.407, "Ga10": 2.423, "Ga21": 2.43}, "bond_angles_degrees": [94.4, 107.5, 108.1], "iao_charge": -0.21, "iao_charge_in_the_clean_stack": -0.05}, {"atom": "H110", "bonds_angstrom": {"Hf177": 1.858}, "iao_charge": -0.26, "iao_charge_in_the_clean_stack": 0.04}, {"atom": "Hf113", "bonds_angstrom": {"O138": 1.969, "O186": 2.005, "O163": 2.047, "O153": 2.064, "O105": 2.201}, "iao_charge": 1.51, "iao_charge_in_the_clean_stack": 1.51}, {"atom": "O123", "bonds_angstrom": {"Hf207": 2.013, "Hf149": 2.158, "Hf184": 2.195}, "bond_angles_degrees": [98.8, 103.5, 114.4], "iao_charge": -0.78, "iao_charge_in_the_clean_stack": -0.8}, {"atom": "O204", "bonds_angstrom": {"Hf140": 2.104, "Hf216": 2.152, "Hf128": 2.283, "Hf117": 2.306}, "bond_angles_degrees": [90.7, 91.5, 96.6, 106.2, 113.2, 148.2], "iao_charge_in_the_clean_stack": -0.82}, {"atom": "O125", "bonds_angstrom": {"Hf168": 1.998, "Hf177": 2.072, "Hf198": 2.266}, "bond_angles_degrees": [98.1, 105.2, 135.3], "iao_charge_in_the_clean_stack": -0.8}, {"atom": "Hf200", "bonds_angstrom": {"O167": 1.962, "O189": 2.02, "O153": 2.038, "O155": 2.16, "O164": 2.184, "O105": 2.211}, "iao_charge": 1.49, "iao_charge_in_the_clean_stack": 1.59}], "new_bonds_angstrom": {"As3–As218": 2.44, "As16–As218": 2.42, "O105–Hf113": 2.2, "O105–Hf198": 2.32, "H110–Hf177": 1.86, "Hf117–O204": 2.31, "Hf128–O204": 2.28, "O138–Hf140": 2.69, "O155–Hf200": 2.16, "O164–Hf200": 2.18, "O197–Hf205": 2.78}, "broken_bonds_angstrom": {"As12–H110": 2.87, "Hf113–O123": 2.96, "Hf113–O204": 3.27, "O125–Hf200": 3.54, "Hf128–O156": 3.1, "Hf128–O171": 2.93, "O138–Hf200": 4.43, "Hf152–O155": 3.35, "O164–Hf205": 3.12, "Hf168–O178": 3.07, "Hf177–O194": 3.31}, "largest_move_of_a_host_atom_angstrom": {"within 5 Å": 2.19, "beyond": 1.63}, "hirshfeld_spins": {"As218": 0.45, "As6": 0.17}, "hyperfine_couplings_MHz": [{"atom": "As6", "isotope": "As-75", "isotropic": 464.5, "principal_values": [413.6, 417.0, 562.9]}, {"atom": "As218", "isotope": "As-75", "isotropic": 120.5, "principal_values": [-53.3, -49.2, 464.2]}, {"atom": "Ga2", "isotope": "Ga-69", "isotropic": 75.8, "principal_values": [72.1, 77.2, 78.1]}, {"atom": "As1", "isotope": "As-75", "isotropic": 45.5, "principal_values": [37.8, 42.3, 56.5]}], "localised_orbitals": [{"spin": "up", "filling": 1.0, "share_on_the_near_atoms": 0.71, "largest_shares": {"As218": 0.34, "As6": 0.2}}, {"eV": 1.94, "spin": "down", "filling": 0.0, "share_on_the_near_atoms": 0.64, "largest_shares": {"As218": 0.32, "As6": 0.14}}], "included_correction_for_periodic_images_eV": 0.38, "near_atoms_angstrom": {"As218": [0.23, 0.34, -0.28], "As16": [1.42, 0.1, 1.81], "H110": [1.42, -1.71], "As3": [-1.57, 1.99, -0.22], "As6": [-1.61, -1.99, -0.03], "Hf177": [0.32, -1.82, -2.25], "O155": [-1.16, -0.39, -2.94], "O105": [1.71, -0.35, -3.26], "Ga30": [-0.05, 0.07, 3.81], "Ga21": [2.9, -1.89, 1.66], "Ga19": [2.96, 2.03, 1.56], "Ga2": [-0.07, 3.96, -0.16], "Ga13": [-2.86, 2.1, 1.84], "Ga5": [-0.28, -3.99, 0.08], "Ga15": [-2.91, -1.93, 1.98], "Hf200": [0.13, 1.05, -3.91], "O167": [-1.45, 2.1, -3.4], "O153": [1.61, 2.28, -3.24], "As12": [4.26, -1.84, -0.36], "O125": [-2.43, -4.18], "Hf113": [3.24, 1.13, -3.79], "Ga10": [-5.49, -0.02, -0.13], "Hf198": [3.0, -2.09, -4.12], "O189": [0.01, 0.13, -5.71], "O138": [4.27, -3.81], "Hf184": [1.25, 4.22, -4.06], "O164": [0.28, 2.67, -5.36], "Hf168": [0.19, -1.86, -6.01], "O163": [2.62, 0.97, -5.74], "Ga11": [5.41, -3.9, 0.15], "O186": [4.83, 2.33, -4.01], "O123": [2.93, 3.63, -5.35], "Hf117": [-4.79, 2.01, -5.15], "Hf140": [-4.97, -1.28, -5.34], "Hf149": [4.55, 4.37, -4.13], "Hf216": [3.52, -0.23, -7.19], "O204": [5.33, 0.35, -6.18], "Hf207": [2.61, 4.68, -7.04], "Hf128": [-5.0, 0.77, -8.19]}}, "higher_forms_without_the_electronic_search": {"r²SCAN": [{"eV_higher": 0.3, "net_spin_moment_mu_B": 1, "new_bonds_angstrom": {"Ga2–As218": 2.43, "As3–As218": 2.35, "Hf200–As218": 2.84}, "broken_bonds_angstrom": {"Ga2–As3": 3.44, "O125–Hf200": 3.3}}, {"eV_higher": 0.61, "net_spin_moment_mu_B": 1, "new_bonds_angstrom": {"As16–As218": 2.42, "O105–Hf113": 2.21, "O105–Hf198": 2.24, "H110–Hf177": 2.44, "H110–As218": 1.59, "Hf117–O204": 2.31, "Hf128–O204": 2.29, "O138–Hf140": 2.64, "O155–Hf200": 2.18, "O161–Hf177": 2.59, "O164–Hf200": 2.19, "O197–Hf205": 2.77}, "broken_bonds_angstrom": {"As12–H110": 4.72, "Hf113–O123": 2.89, "Hf113–O204": 3.2, "O125–Hf200": 3.52, "Hf128–O156": 3.09, "O138–Hf200": 4.44, "Hf152–O155": 3.45, "O164–Hf205": 3.12, "Hf168–O178": 3.0, "Hf177–O194": 3.45}}, {"eV_higher": 0.65, "net_spin_moment_mu_B": 1, "new_bonds_angstrom": {"As3–Hf200": 3.09, "As16–As218": 2.52, "H104–Hf200": 2.12, "Hf117–O204": 2.68, "Hf200–As218": 2.77}, "broken_bonds_angstrom": {"O125–Hf200": 4.37, "O138–Hf200": 3.92, "O189–Hf200": 4.03}}, {"eV_higher": 1.0, "net_spin_moment_mu_B": 1, "new_bonds_angstrom": {"As3–As218": 2.39, "Hf127–As218": 2.91, "Hf200–As218": 2.77}, "broken_bonds_angstrom": {"O125–Hf200": 3.35}}]}}, {"charge": "−4", "formation_energy_eV": {"HSE06": 7.1, "HISS": 8.13, "r²SCAN": 5.92}, "in_HSE06": {"net_spin_moment_mu_B": 0, "atoms": [{"atom": "As218", "bonds_angstrom": {"As16": 2.423, "As3": 2.458}, "bond_angles_degrees": [110.6], "iao_charge": -0.17}, {"atom": "As12", "bonds_angstrom": {"Ga11": 2.405, "Ga10": 2.426, "Ga21": 2.434}, "bond_angles_degrees": [94.0, 108.9, 109.8], "iao_charge": -0.23, "iao_charge_in_the_clean_stack": -0.05}, {"atom": "H110", "bonds_angstrom": {"Hf177": 1.849}, "iao_charge": -0.27, "iao_charge_in_the_clean_stack": 0.04}, {"atom": "Hf113", "bonds_angstrom": {"O138": 1.976, "O186": 2.008, "O153": 2.062, "O163": 2.065, "O105": 2.167, "As9": 3.358}, "iao_charge": 1.5, "iao_charge_in_the_clean_stack": 1.51}, {"atom": "O123", "bonds_angstrom": {"Hf207": 2.004, "Hf149": 2.16, "Hf184": 2.201}, "bond_angles_degrees": [98.7, 103.7, 114.6], "iao_charge": -0.78, "iao_charge_in_the_clean_stack": -0.8}, {"atom": "O204", "bonds_angstrom": {"Hf140": 2.104, "Hf216": 2.152, "Hf128": 2.262, "Hf117": 2.311}, "bond_angles_degrees": [91.3, 91.9, 96.4, 107.1, 113.0, 148.0], "iao_charge_in_the_clean_stack": -0.82}, {"atom": "O125", "bonds_angstrom": {"Hf168": 1.977, "Hf177": 2.142, "Hf198": 2.24}, "bond_angles_degrees": [98.8, 105.7, 136.1], "iao_charge": -0.77, "iao_charge_in_the_clean_stack": -0.8}, {"atom": "Hf200", "bonds_angstrom": {"O167": 1.962, "O189": 2.023, "O153": 2.04, "O155": 2.136, "O164": 2.19, "O105": 2.23}, "iao_charge": 1.49, "iao_charge_in_the_clean_stack": 1.59}], "new_bonds_angstrom": {"As3–As218": 2.46, "As9–Hf113": 3.36, "As16–As218": 2.42, "O105–Hf113": 2.17, "O105–Hf198": 2.31, "H110–Hf177": 1.85, "Hf117–O204": 2.31, "Hf128–O204": 2.26, "O138–Hf140": 2.64, "O155–Hf200": 2.14, "O157–Hf213": 2.61, "O164–Hf200": 2.19, "O197–Hf205": 2.78}, "broken_bonds_angstrom": {"As12–H110": 2.84, "Hf113–O123": 2.99, "Hf113–O204": 3.29, "O125–Hf200": 3.5, "Hf128–O156": 3.11, "Hf128–O171": 2.95, "O138–Hf200": 4.45, "Hf152–O155": 3.44, "O164–Hf205": 3.11, "Hf168–O178": 3.14, "Hf177–O194": 3.48}, "largest_move_of_a_host_atom_angstrom": {"within 5 Å": 2.15, "beyond": 1.64}, "localised_orbitals": [{"eV": 1.0, "spin": "both", "filling": 1.0, "share_on_the_near_atoms": 0.75, "largest_shares": {"As218": 0.4, "As6": 0.09}}], "included_correction_for_periodic_images_eV": 0.68, "near_atoms_angstrom": {"As218": [0.64, -0.43], "As16": [1.39, 0.06, 1.76], "H110": [1.47, -1.78, -0.69], "As3": [-1.54, 1.92, -0.25], "As6": [-1.65, -1.99, -0.05], "Hf177": [0.32, -1.73, -2.13], "O155": [-1.16, -0.35, -2.97], "O105": [1.74, -0.32, -3.23], "Ga30": [-0.05, 0.04, 3.77], "Ga21": [2.87, -1.92, 1.62], "Ga19": [2.91, 1.97, 1.53], "Ga2": [-0.11, 3.92, -0.2], "Ga13": [-2.83, 2.06, 1.81], "Ga5": [-0.35, -3.99, 0.07], "Ga15": [-2.91, -1.94, 1.96], "Hf200": [0.13, 1.06, -3.91], "O167": [-1.43, 2.13, -3.4], "O153": [1.62, 2.3, -3.26], "As9": [4.23, 1.83, -0.63], "As12": [4.29, -1.85, -0.35], "O125": [-2.37, -4.12], "Hf113": [3.25, 1.14, -3.77], "Hf198": [2.98, -2.07, -4.09], "Ga10": [-5.48, -0.01, -0.12], "O189": [0.02, 0.14, -5.71], "O138": [4.28, -0.54, -3.83], "Hf184": [1.25, 4.24, -4.05], "O164": [0.27, 2.69, -5.36], "Hf168": [0.19, -1.86, -5.95], "O163": [2.63, 0.99, -5.73], "Ga11": [5.4, -3.92, 0.18], "O186": [4.84, 2.35, -4.01], "O123": [2.92, 3.65, -5.35], "Hf117": [-4.78, 2.01, -5.14], "Hf140": [-4.99, -1.27, -5.31], "Hf149": [4.55, 4.38, -4.13], "Hf216": [3.52, -0.22, -7.17], "O204": [5.34, 0.35, -6.19], "Hf207": [2.61, 4.7, -7.03], "Hf128": [-4.99, 0.77, -8.17]}}, "higher_forms_without_the_electronic_search": {"HSE06": [{"eV_higher": 0.08, "net_spin_moment_mu_B": 0, "new_bonds_angstrom": {"As16–As218": 2.46, "O105–Hf113": 2.12, "O105–Hf198": 2.17, "H110–As218": 1.53, "Hf117–O204": 2.38, "Hf128–O204": 2.25, "O138–Hf140": 2.47, "O155–Hf200": 2.18, "O164–Hf200": 2.22, "Hf177–As218": 2.81, "O197–Hf205": 2.77}, "broken_bonds_angstrom": {"As12–H110": 2.41, "O105–Hf177": 2.85, "Hf113–O123": 2.85, "Hf113–O204": 3.17, "O125–Hf200": 3.55, "Hf128–O156": 3.1, "Hf128–O171": 2.93, "O138–Hf200": 4.48, "Hf152–O155": 3.24, "O164–Hf205": 3.13, "Hf168–O178": 2.94}}], "r²SCAN": [{"eV_higher": 0.04, "net_spin_moment_mu_B": 0, "new_bonds_angstrom": {"As16–As218": 2.46, "O105–Hf113": 2.17, "O105–Hf198": 2.19, "H110–As218": 1.53, "Hf117–O204": 2.36, "Hf128–O204": 2.27, "O138–Hf140": 2.56, "O155–Hf200": 2.18, "O164–Hf200": 2.22, "Hf177–As218": 2.79, "O197–Hf205": 2.75}, "broken_bonds_angstrom": {"As12–H110": 2.42, "Hf113–O123": 2.88, "Hf113–O204": 3.19, "O125–Hf200": 3.58, "Hf128–O156": 3.11, "O138–Hf200": 4.47, "Hf152–O155": 3.22, "O164–Hf205": 3.14, "Hf168–O178": 2.93}}, {"eV_higher": 0.29, "net_spin_moment_mu_B": 0, "new_bonds_angstrom": {"Ga2–As218": 2.48, "As3–As218": 2.31, "Hf200–As218": 2.98}, "broken_bonds_angstrom": {"Ga2–As3": 3.42, "Ga88–O98": 2.39, "O102–Hf154": 2.97, "O125–Hf200": 3.22}}, {"eV_higher": 0.33, "net_spin_moment_mu_B": 0, "new_bonds_angstrom": {"Ga2–As218": 2.41, "As3–As218": 2.41, "Hf200–As218": 2.71}, "broken_bonds_angstrom": {"Ga2–As3": 3.41, "O125–Hf200": 3.53, "O138–Hf200": 3.07}}, {"eV_higher": 0.6, "net_spin_moment_mu_B": 0, "new_bonds_angstrom": {"As16–As218": 2.45, "O105–Hf113": 2.2, "O105–Hf198": 2.22, "Hf117–O204": 2.34, "Hf128–O204": 2.28, "O138–Hf140": 2.68, "O155–Hf200": 2.18, "O164–Hf200": 2.22, "Hf177–As218": 2.62, "O197–Hf205": 2.76}, "broken_bonds_angstrom": {"Hf113–O123": 2.93, "Hf113–O204": 3.23, "O125–Hf200": 3.62, "Hf128–O156": 3.11, "O138–Hf200": 4.46, "Hf152–O155": 3.25, "O164–Hf205": 3.12, "Hf168–O178": 3.05, "Hf177–O194": 2.9}}, {"net_spin_moment_mu_B": 0, "new_bonds_angstrom": {"As3–As218": 2.49, "Ga15–As218": 2.47, "As16–As218": 2.48}, "broken_bonds_angstrom": {"Ga15–As23": 3.31, "Ga88–O98": 2.4, "O102–Hf154": 3.06, "O125–Hf200": 3.09}}, {"eV_higher": 0.78, "net_spin_moment_mu_B": 0, "new_bonds_angstrom": {"As3–As218": 2.38, "As6–As218": 2.58, "Hf127–As218": 2.97, "Hf200–As218": 2.96}, "broken_bonds_angstrom": {"Ga88–O98": 2.38, "O102–Hf154": 3.03, "O125–Hf200": 3.28}}]}}], "to_add_to_HSE06's_formation_energies_eV": {"with Ga from GaAs that is in equilibrium with the element As": -0.93, "with As from GaAs that is in equilibrium with the element Ga": 0.93}, "agreement_of_the_functionals": {"formation_energies_of_one_sign": "7 of 7"}, "run_times": ["r²SCAN relaxation in our DFT code, 24 runs (217 atoms): 143 to 1,941 s each on 16 vCPUs (AMD EPYC, Intel Xeon, Intel Xeon 6975P-C, Intel Xeon Platinum 8488C).", "search of the defect's forms with the learned potential PET-MAD, 2 runs (217 atoms): 263 to 292 s each on 16 vCPUs (AMD EPYC).", "r²SCAN single point with a search for lower states in our DFT code (217 atoms): 282 s on 32 vCPUs (Intel Xeon).", "r²SCAN rough single points on the proposed forms in our DFT code, 3 runs (217 atoms): 49 to 475 s each on 16 vCPUs (AMD EPYC, AMD EPYC 9755, Intel Xeon).", "r²SCAN relaxation in our DFT code, 14 runs (217 atoms): 215 to 1,459 s each on 32 vCPUs (AMD EPYC, Intel Xeon).", "relaxations with a learned potential, and not DFT, 14 runs (217 atoms): 4 to 20 s each on one shared H100.", "r²SCAN relaxation in our DFT code, 23 runs (217 atoms): 14 to 63 s each on one H100.", "r²SCAN single point with a search for lower states in our DFT code, 7 runs (217 atoms): 19 to 29 s each on one H100.", "HSE06 relaxation in our DFT code (217 atoms): 416 s on 32 vCPUs (AMD EPYC).", "HSE06 single point with a search for lower states in our DFT code, 17 runs (217 atoms): 64 to 90 s each on one H100.", "HSE06 relaxation in our DFT code, 17 runs (217 to 434 atoms): 24 to 227 s each on one H100.", "HISS single point with a search for lower states in our DFT code, 7 runs (217 atoms): 82 to 94 s each on one H100.", "HISS single point with a search for lower states in our DFT code (217 atoms): 97 s on one H200.", "TASK single point with a search for lower states in our DFT code, 7 runs (217 atoms): 20 to 25 s each on one H100.", "TASK single point with a search for lower states in our DFT code (217 atoms): 24 s on one H200.", "HSE06 relaxation in our DFT code (434 atoms): 2,775 s on 60 vCPUs (AMD EPYC)."]}